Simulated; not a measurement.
{"formula": "CaMg2Au", "space_group": "Cmcm", "property": "dilute substitutional solute", "of": {"solute": "Al"}, "method": {"name": "r²SCAN supercell, relaxed in a fixed cell and corrected for its strain", "program": "dft", "known_error": "In pure non-magnetic metals, plain r²SCAN missed 22 measured heats of solution by 0.13 eV on average and up to 0.5, 32 changes of volume by 0.6 Å³ and up to 3.8, with transition metals' the worst, and 18 bindings with a vacancy by 0.07 eV and up to 0.2, and all three heats at saturation were 0.3 to 0.7 eV too high; no compound was checked."}, "notes": ["One atom of Al took the place of one of Mg or Au or Ca in a supercell of 48 atoms that repeats every 10.7 Å, and the atoms were relaxed in the fixed cell. Each of three unlike sites was calculated.", "The values leave out spin–orbit coupling."], "structure": {"cell": {"a": 4.343, "b": 10.653, "c": 8.259}, "sites": [["Ca", "4c", 0, 0.0566, 0.25], ["Mg", "8f", 0, 0.345, 0.0571], ["Au", "4c", 0, 0.7687, 0.25]], "relaxed_in": "r²SCAN", "starting_structure": "a calculated one from the Materials Cloud three-dimensional crystals database, as copied in the data set Massive Atomic Diversity"}, "values": {"replaces": "Mg", "heat_of_solution_from_its_element_eV": -0.15, "chemical_potential_of_the_replaced_atom_for_that_heat_from_its_element_eV": -0.05, "heat_of_solution_at_saturation_eV": 0.18, "change_of_volume_Å3_per_solute_atom": -9.5}, "ground_state": {"method": "r²SCAN", "program": "dft", "energy_above_hull_meV_per_atom": 0, "magnetic_order": "none"}, "notes_on_the_results": {"notes": ["Its heat of solution on Mg is −0.15 eV, counted from fcc Al (space group Fm-3m), so dissolving it gives off heat. That is for the growth of the host that favours the solute most, with a chemical potential, counted from the element at 0 K, of −0.05 eV for Mg, in equilibrium with solid CaMgAu from OQMD. The heat would be −0.11 eV on Au and 1.01 eV on Ca, in the growth that favours each. So those differences needn't be site preferences. The Al prefers the site of Mg to that of Au by 0.17 eV where the host is grown poorest in Mg or Ca, and the site of Mg to that of Au by under 0.01 eV where it is poorest in Au. At saturation the heat on Mg is 0.18 eV, with chemical potentials, counted from the elements at 0 K, of −0.33 eV for Al and −0.05 eV for Mg, in equilibrium with solid Mg₃Au from the Materials Project, solid CaMgAu from OQMD and solid CaAl₂ from the Materials Project. That heat depends on how stable solid CaMgAu really is, for which only a predicted structure was used. The higher the heat at saturation, the less dissolves.", "With the Al on Mg, relaxing moves the nearest atoms: 3 Au by 0.08 Å inwards on average; 3 Mg by 0.01 Å inwards. The Al ends 0.02 Å off the site, and as nearest neighbours has 3 Au at 2.73 Å and 3 Mg at 3.09 to 3.18 Å. By the cell's stress and the host's bulk modulus, each atom of Al would shrink the crystal by 9.5 Å³, or 40% of a mean atom's volume. This state has no moments, and no run started with one on the solute.", "On Au the Al would change the volume by +5.0 Å³, and has 6 Mg at 2.87 Å and 3 Ca at 3.12 to 3.20 Å. On Ca it would change the volume by −19.8 Å³, and has 3 Au at 2.81 to 2.93 Å and 10 Mg at 3.39 to 3.45 Å.", "No site between the atoms was calculated. Each cell was relaxed again after the Al had been pushed 0.3 Å off its place, so that no symmetry could hold it. That gained no more than 0.02 eV. A lower form may still have been missed. Zero-point motion and the entropy of vibrations are left out."]}, "run_times": {"this_property": ["Choice of a supercell: 3 s on 16 vCPUs (AMD EPYC).", "r²SCAN single point (8 atoms, 864 k-points): 3.0 min on 4 vCPUs (Intel Xeon 6975P-C).", "r²SCAN single point, 6 runs: from 30 s (8 atoms, 864 k-points) to 2.8 min (48 atoms, 144 k-points) on 16 vCPUs (AMD EPYC), summing to 9.9 min.", "r²SCAN relaxation in a fixed cell, 9 runs (48 atoms, 16 k-points): from 31 s (4 steps) to 66 s (5 steps) on 16 vCPUs (AMD EPYC), summing to 6.3 min.", "Together these used 4.5 vCPU-hours.", "Its runs, timed or not, include those on the perfect crystal, but not any shared ones behind its elements' energies and its competing phases."]}}